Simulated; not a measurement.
{"formula": "K2WSe4", "space_group": "Pnma", "property": "relaxed structure and formation energy", "method": {"name": "r²SCAN+rVV10", "program": "dft", "known_error": "On compounds with a large volume per atom in our tests, it missed measured formation enthalpies by 0.06 eV per atom and volumes by 1.7% on average. Its competing phases and elements may have used any of our builds. Put on one zero, their energies agreed within 0.13 meV per atom in nine of ten, but about one magnetic run in fifty ended in another state."}, "notes": ["A learned potential took the relaxation's first steps, and DFT finished it. No distortion of lower symmetry was looked for, except any that an order of spins or orbitals brings, so the crystal may be unstable against one.", "The values with spin–orbit coupling rest on a further run, with no atom moved. All the others leave it out.", "The hull is built from a list of measured and predicted phases of these elements, in the same method. Most of those were relaxed by a learned potential and then loosely by DFT, which in a few left the potential's cell as it was.", "In our tests the cohesive energies of 22 transition metals missed by 0.4 eV per atom on average, and a compound carries its elements' errors in proportion.", "A label such as K1 counts that element's sites, in the structure's order.", "The formation energy is relative to bcc K, bcc W and trigonal Se.", "Our list of phases has no other structure of this formula, so none was compared.", "The gap in r²SCAN+rVV10 is typically 20 to 30% too narrow, by our tests."], "structure": {"cell": {"a": 9.687, "b": 7.112, "c": 12.518}, "sites": [["K", "4c", 0.0516, 0.25, 0.1553], ["K", "4c", 0.3402, 0.25, 0.8828], ["W", "4c", 0.2506, 0.25, 0.5655], ["Se", "4c", 0.2213, 0.25, 0.3818], ["Se", "4c", 0.4839, 0.25, 0.6128], ["Se", "8d", 0.142, 0.5102, 0.6361]], "relaxed_in": "r²SCAN+rVV10", "before_relaxation": {"source": "a measured one from the Crystallography Open Database", "space_group": "Pnma", "cell": {"a": 9.734, "b": 7.201, "c": 12.598}, "sites": [["K", "4c", 0.0463, 0.25, 0.1578], ["K", "4c", 0.3426, 0.25, 0.8843], ["W", "4c", 0.2519, 0.25, 0.5681], ["Se", "4c", 0.2162, 0.25, 0.3872], ["Se", "4c", 0.4847, 0.25, 0.61], ["Se", "8d", 0.1468, 0.5076, 0.6402]]}}, "values": {"formation_energy_eV_per_atom": -0.946, "energy_above_hull_meV_per_atom": 0, "cohesive_energy_eV_per_atom": 3.95, "band_gap_eV": 1.37, "gap_is_direct": true, "least_direct_gap_eV": 1.37, "density_g_per_cm3": 4.45, "volume_Å3_per_atom": 30.8, "magnetic_order": "none", "formation_energy_with_spin_orbit_eV_per_atom": -0.94, "band_gap_with_spin_orbit_eV": 1.35, "least_direct_gap_with_spin_orbit_eV": 1.35, "dimensions_of_bonding": 3, "is_polar": false, "nearest_neighbours_Å": {"W–Se": 2.3, "K–Se": 3.23}, "neighbours": {"K1": "9 Se at 3.23 to 3.64 Å", "K2": "10 Se at 3.45 to 4.08 Å and 2 W at 4.03 and 4.07 Å [1 more Se at 4.72 Å]", "W": "4 Se (2 at 2.30, 1 at 2.32 and 1 at 2.34 Å) [WSe₄ tetrahedron]", "Se1": "1 W at 2.32 Å and 4 K (1 at 3.23, 1 at 3.28 and 2 at 3.61 Å)", "Se2": "1 W at 2.34 Å and 5 K at 3.42 to 3.66 Å", "Se3": "1 W at 2.30 Å and 5 K (4 at 3.43 to 3.64 and 1 at 4.08 Å)"}, "lowest_mixture_of_other_formulas": [{"formula": "K2Se2", "space_group": "P-62m", "share_of_atoms": 0.571, "formation_energy_eV_per_atom": -1.11, "structure_is_from": "the Materials Project"}, {"formula": "WSe2", "space_group": "P6_3/mmc", "share_of_atoms": 0.429, "formation_energy_eV_per_atom": -0.614, "structure_is_from": "the Materials Project"}], "energy_above_that_mixture_meV_per_atom": -48}, "measured": ["Measured at an unlisted temperature: a = 9.734 Å, b = 7.201 Å and c = 12.598 Å (Acta Crystallographica C, 1997; COD 2005921). The relaxed volume is 2.3% smaller. In the measured cell, the relaxed fractional coordinates put every atom within 0.09 Å of its measured place."], "notes_on_the_results": {"notes": ["The relaxed crystal is itself among the listed phases, one from the Materials Project, and the Materials Project or the COD lists a sample in its space group.", "No moments survive from a start with parallel spins.", "The band gap is direct, at Γ."]}, "run_times": {"relaxation_and_ground_state": ["The learned potential PET-MAD, first guess at the structure, which DFT may not use (28 atoms): 12 s on 4 vCPUs (AMD EPYC).", "r²SCAN+rVV10 single point, 3 runs (28 atoms): from 36 s (12 k-points, spin-polarised) to 52 s (12 k-points) on 4 vCPUs, summing to 2.1 min.", "r²SCAN+rVV10 relaxation (28 atoms, 12 k-points, 6 steps): 54 s on 4 vCPUs (Intel Xeon 6975P-C).", "r²SCAN+rVV10 single point with band energies (28 atoms, 12 k-points, bands at 47 k-points): 33 s on 16 vCPUs (Intel Xeon).", "r²SCAN+rVV10 single point with band energies (28 atoms, 12 k-points, bands at 4 k-points): 62 s on 4 vCPUs (Intel Xeon Platinum 8259CL).", "r²SCAN+rVV10+SOC single point with band energies (28 atoms, 12 k-points, bands at 12 k-points): 39 s on 16 vCPUs (AMD EPYC).", "Together these used 36 vCPU-minutes."]}}